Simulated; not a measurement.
{"formula": "NaLiU2S5", "space_group": "I4/m", "property": "magnetic ground state among collinear orders", "method": {"name": "r²SCAN", "program": "dft", "known_error": "On compounds of Ce, Yb and the actinides in our tests, it told rightly whether a magnet has a net moment or is an antiferromagnet in 29 of 41, and gave moments to 30 of 43 that have no magnetic order. Its competing phases and elements may have used any of our builds. Put on one zero, their energies agreed within 0.13 meV per atom in nine of ten, but about one magnetic run in fifty ended in another state."}, "notes": ["The moments are spins alone, and a site's is that within a sphere whose radius is about 0.4 of its atom's shortest bond.", "The values with spin–orbit coupling rest on a further run, with no atom moved and the spins started along c. All the others leave it out. A small change in an actinide's spin doesn't show that the coupling matters little.", "A partly filled 5f shell has several states in r²SCAN, and a calculation can end in one that is up to 0.1 eV per atom above the lowest, with another gap and another ranking of the magnetic orders. An order of the 5f electrons can distort a crystal far more here than it really does: in our tests it strained a cubic one by 3.5%.", "The moments on uranium are the spins alone, without the orbital moment, which opposes the spin and is usually as large or larger. The real moments on uranium, and their order, may be quite different, or they may vanish.", "r²SCAN puts the filled 5f levels of uranium too high and the empty ones too low, so the real gap may be much wider than r²SCAN's.", "With spin–orbit coupling a gap in r²SCAN is usually too narrow, so it needn't be nearer the real one than the gap without."], "caution": "Some of these results are doubtful; see the notes after them.", "structure": {"cell": {"a": 7.635, "c": 13.714}, "sites": [["Na", "4e", 0, 0, 0.2266], ["Li", "4d", 0, 0.5, 0.25], ["U", "8h", 0.1642, 0.3383, 0], ["S", "2a", 0, 0, 0], ["S", "2b", 0, 0, 0.5], ["S", "16i", 0.1449, 0.6476, 0.1249]], "relaxed_in": "r²SCAN", "starting_structure": "a calculated one from the Alexandria database"}, "values": {"magnetic_order": "antiferromagnetic", "kind_of_order_is_decided_in_this_method": true, "net_moment_μB_per_formula_unit": 0.0, "site_moments_μB": {"U": [1.85, -1.85]}, "with_spin_orbit": {"sizes_of_spin_moments_μB": {"U": 1.73}}, "without_it_on_the_same_k_points": {"sizes_of_spin_moments_μB": {"U": 1.85}}, "list_of_orders_from_another_structure_or_filling": [{"order": "the ground state's order (spins opposed in all of the U–U pairs at 3.50 Å, half at 4.02 Å, none at 5.68 Å and half at 7.11 Å)", "energy_meV_per_magnetic_atom": -30}, {"order": "spins opposed in none of the U–U pairs at 3.50 Å, all at 4.02 Å, none at 5.68 Å and none at 7.11 Å", "energy_meV_per_magnetic_atom": -22}, {"order": "spins opposed in none of the U–U pairs at 3.50 Å, all at 4.02 Å, none at 5.68 Å and all at 7.11 Å", "energy_meV_per_magnetic_atom": -22}, {"order": "parallel spins", "energy_meV_per_magnetic_atom": 0}, {"order": "spins opposed in all of the U–U pairs at 3.50 Å, half at 4.02 Å, all at 5.68 Å and all at 7.11 Å", "energy_meV_per_magnetic_atom": 25}]}, "ground_state": {"method": "r²SCAN", "program": "dft", "energy_above_hull_meV_per_atom": 69}, "notes_on_the_results": {"notes": ["By their coarse meshes of k-points, the list's energies can be several meV off.", "The runs in the list of orders had another structure, spin state or filling of the orbitals than the ground state, so their energies don't measure the coupling of its spins.", "The crystal's relaxation began in space group I4/mcm with 18 atoms in the primitive cell, and didn't keep that symmetry.", "Spins are opposed in all of the U–U pairs at 3.52 Å and in all at 4.02 Å. The pairs that S bridges at over 140° are U–S–U at 5.69 Å (180°) and 5.74 Å (180°), all parallel.", "This is the lowest state found from 11 collinear starts. The list's distances and energies, per U, are from rougher runs with fewer k-points, on the structure to which parallel spins first relaxed. With the two compared states relaxed and with the full k-points, this state lies 13.8 meV per U below parallel spins. The list leaves out further states, from +0.4 up. In the list, the state at 0 is a metal.", "Parallel spins gain 22 meV per U by a distortion that changes the crystal's symmetry, to which an opposed order led, and the comparison allows for that. Much of that gain may come from another filling of the f orbitals, and not from the atoms' moves.", "The ground state's band edges weren't searched for again with spin–orbit coupling, so its gap with that may be too wide."]}}